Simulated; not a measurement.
{"reaction": "[Ge(H₂PO₄)(OH)₃(H₂O)] + H₃PO₄ ⇌ [Ge(H₂PO₄)₂(OH)₂(H₂O)] + H₂O", "what": "Exchange of hydroxide, oxide or water for H₃PO₄, to give Ge(IV) with 2 × phosphate, at a net charge of 0", "ligand": {"name": "phosphate", "as_a_neutral_molecule": "H₃PO₄", "SMILES_without_its_movable_protons,_and_with_its_donors_numbered": "[O-:1]P([O-:2])([O-:3])=[O:4]"}, "about": "An equilibrium in water at 25 °C and infinite dilution, of the sort that decides what wet etches, cleans and polishes dissolve and keep in solution. A complex here has one central atom, and is given in its lowest form found, with whatever number of bound waters that has. Ions and ligands are crossed to fill series, so many of these species would really precipitate, polymerise or react further, or form too slowly to be seen, and none of that is considered.", "series": ["Exchange of hydroxide, oxide or water for H₃PO₄, to give M(IV) with 2 × phosphate, at a net charge of 0", "Exchange of hydroxide, oxide or water for L, with a charge of 0, to give Ge(IV) with 2 × L, at a net charge of 0", "Exchange of hydroxide, oxide or water for H₃PO₄, to give Ge(IV) with n × phosphate, at a net charge of 0", "Exchange of hydroxide, oxide or water for H₃PO₄, to give Ge(IV) with 2 × phosphate, at a net charge of q"], "method": {"solvent": "There are two models of the water, both inside a continuum. The fuller one gives each solute 12 explicit outer waters, beyond any that are bound to its centre. The other has no outer waters. The continuum has no hydrogen bonds, and hydrates small or highly charged ions too weakly, so without outer waters a reaction that neutralises charge is often too favourable by many powers of ten.", "structures": "The learned potential OrbMol-v2, with a cheap continuum and corrections from DFT, searched the number of bound waters, the donors, the protons' places, the shape and the conformation. The lowest forms were then relaxed in B3LYP-D4 by PySCF, in C-PCM water with SMD's radii, with def2-SVP on H to F, def2-TZVP on heavier atoms (less the main groups' f functions), and diffuse functions on N, chalcogens and halogens. They were ranked by their free energy in ωB97M-V, the main method, less 8 kJ/mol for each bound water, which is our estimate of its gain from outer waters. The lowest was given outer waters, as were any close second and any likely form with one or two more bound waters, which may last only among outer ones. The lowest of those was then taken, by that method and the potential's vibrations, or by DFT's own where those were in doubt. It's used in every method. The model with no outer waters uses the form from which that cluster was begun, which needn't be its own lowest. Except under its clusters, a species is described below as it is with no outer waters.", "outer_waters": "The learned potential searched about 250 arrangements of the outer waters on that form, and B3LYP-D4 relaxed the whole of the likeliest cluster in which the solute keeps its protons and ligands. Its vibrations are from one-sided differences of DFT's forces, less the potential's estimate of their anharmonic error. A solute X has the chemical potential of X(H₂O)₁₂, less that of (H₂O)₁₂ at a twelfth of the liquid's concentration. One minimum so stands for the liquid's many arrangements. Bound waters may come off as it relaxes, which leaves more than 12 outer ones, and those further ones are subtracted at water's own chemical potential. The solute's conformation isn't searched again among the waters, so it may keep an inner hydrogen bond that they would really open. A free ligand, or an ion with only water's ligands, usually has the mean of two or three independent searches. Any CCSD(T) value with outer waters is ωB97M-V's, plus what CCSD(T) changes in the reaction without them, in which each proton is for this counted as H₃O⁺ less H₂O. There is none if a species has another form among the waters.", "free_energies": "All methods share the terms for nuclear motion: a rigid rotor with B3LYP-D4's unscaled harmonic vibrations, from differences of its forces, with Grimme's free-rotor entropy for modes under about 100 cm⁻¹. Small imaginary wavenumbers, which waters' nearly free turns often give, count as real. The terms include the spin's multiplicity and the symmetry number, which for a complex and its clusters is that of its donors on the nearest ideal polyhedron, halved if it's chiral and its ligand isn't. A linear complex has the whole molecule's, if that is larger. Other forms, conformers and orbital degeneracy aren't counted. Solutes are at 1 mol/L, and water is the pure liquid.", "energies": "Final energies are single points by PySCF, in the def2-TZVPD basis with density fitting, in SMD's continuum of water at 25 °C, with SMD18's radii for Br and I and at least 2 Å for each metal. Elements past Kr have def2's scalar-relativistic core potentials, and there is no other relativity, no spin–orbit coupling and no counterpoise correction. The second continuum is C-PCM, with 1.2 times the van der Waals radii (1.32 Å for H, and at least 2.4 Å for metals) and no surface tensions. The values in a vacuum are on the same structures. There most ions with two or more negative charges don't bind their last electrons, which only the basis holds in. CCSD(T) is a composite estimate of its basis limit in a vacuum, with ωB97M-V's solvation energy added: Hartree–Fock in quadruple zeta, MP2's correlation extrapolated from triple and quadruple zeta (both by PySCF), and Psi4's DLPNO-CCSD(T) less its local MP2 in triple zeta, with its normal cut-offs, but for a tight one on pairs and looser ones on triples. The bases are jun-cc-pV(n+d)Z for H, B to F and Al to Cl, cc-pwCVnZ for the d block, and aug-cc-pwCVnZ less its highest diffuse shell for the heavier p block, with core potentials from Cu on. The d block's outer cores and the heavier p block's d shells are correlated, and other cores are frozen. On 14 small reactions of ours, the local approximation was 0.014 eV (0.6% of their mean size) from canonical CCSD(T) on average, and at most 0.04 eV (3%), and bound every complex a little too weakly.", "water": "With outer waters, a water molecule's chemical potential is the step from (H₂O)₁₂ to (H₂O)₁₃, by the means of about 16 searches of each. Without them, it's that of one molecule in the continuum, at 55.34 mol/L.", "properties": "Charges, spins and Wiberg's bond orders are of ωB97M-V's orbitals in SMD, in intrinsic atomic orbitals that are built on the free atoms' Hartree–Fock orbitals. The frontier levels are that calculation's too, where the lowest empty one is often a diffuse state, and the dipole is about the centre of mass.", "tests": "Of 464 species that were searched again with twice the starts, 13 came out over 14 kJ/mol lower with outer waters, which is 2.5 powers of ten in a constant, and 13 as much higher. The largest fall was 25 kJ/mol. Of 925 searches of outer waters on ions that had several, 1 ended over 25 kJ/mol above their middle one, or the lower of two. Such a stray is left out, but wouldn't be noticed in a complex with a ligand, which nearly always has only one. In 189 reactions with no outer waters, ωB97M-V/def2-QZVPPD was 2.9 kJ/mol from the main method on average (4.2% of their free energies' mean size). In 189 reactions with no outer waters, ωB97M-V by Psi4 was 0.9 kJ/mol from the main method on average (1.3% of their free energies' mean size).", "runs": "The runs below include those on rival forms, whose warnings needn't apply to the forms that are used."}, "results": [{"model": "with 12 outer waters", "equation": "[Ge(H₂PO₄)(OH)₃(H₂O)] + H₃PO₄ ⇌ [Ge(H₂PO₄)₂(OH)₂(H₂O)] + H₂O", "known_error": "We found too few measured constants of this sort to check it. As a rough guide, this is the check of our binding constants. Against 553 binding constants that were measured, or follow from measured constants, ωB97M-V's values with 12 outer waters were 2.5 powers of ten off on average (50% of their mean size), with a mean error of +1.8.", "scatter": "Independent searches of one solute's outer waters scatter by about 6 kJ/mol, which here is a standard deviation of about 1.5 in the value.", "log₁₀ K of exchange": {"ωB97M-V": 1.8, "PBE0-D3(BJ)": 3.0, "r²SCAN-D4": 2.4, "CCSD(T)": 1.3}, "agreement": "The 4 methods agree in sign, and span 1.7, or 94% of ωB97M-V's value. They share the structures and the model of the water, whose errors aren't in that spread."}, {"model": "with no outer waters", "equation": "[Ge(H₂PO₄)(OH)₃(H₂O)] + H₃PO₄ ⇌ [Ge(H₂PO₄)₂(OH)₂(H₂O)] + H₂O", "known_error": "We found too few measured constants of this sort to check it. As a rough guide, this is the check of our binding constants. Against 553 binding constants that were measured, or follow from measured constants, ωB97M-V's values with no outer waters were 9.3 powers of ten off on average (185% of their mean size), with a mean error of +9.3.", "log₁₀ K of exchange": {"ωB97M-V": 0.7, "PBE0-D3(BJ)": 1.4, "r²SCAN-D4": 1.2, "LC-ωPBE-D3(BJ)": 1.1, "CCSD(T)": 0.3}, "agreement": "The 5 methods agree in sign, and span 1.1. They share the structures and the model of the water, whose errors aren't in that spread.", "in_another_continuum": {"ωB97M-V in C-PCM": 1.0}}], "free_energy's_parts_kJ_per_mol": {"ωB97M-V energy in a vacuum": -95.4, "ωB97M-V SMD solvation": 62.6, "B3LYP-D4 nuclear motion, with spin and symmetry": 28.7, "total with no outer waters": -4.2, "ωB97M-V change to the model with outer waters": -6.0, "total with 12 outer waters": -10.2}, "species": [{"species": "[Ge(H₂PO₄)(OH)₃(H₂O)]", "spin": "singlet", "coordination_number": 5, "shape": "trigonal bipyramidal", "opposite_each_other": ["H₂O and phosphoryl O of H₂PO₄"], "bonds_to_the_centre": [{"donor": "phosphoryl O of H₂PO₄", "B3LYP-D4_lengths_Å": [1.886], "ωB97M-V_bond_orders": [0.54]}, {"donor": "OH", "B3LYP-D4_lengths_Å": [1.777, 1.779, 1.791], "ωB97M-V_bond_orders": [0.77, 0.77, 0.72]}, {"donor": "H₂O", "B3LYP-D4_lengths_Å": [2.104], "ωB97M-V_bond_orders": [0.33]}], "ωB97M-V_charges_e": {"Ge": 1.76, "H₂PO₄": -0.68, "OH, on average": -0.44, "H₂O": 0.23}, "the_ligands'_movable_protons_are_on": {"phosphoryl O": 2}, "most_positive_proton": {"on": "O", "ωB97M-V_charge_e": 0.45, "B3LYP-D4_bond_length_Å": 0.974}, "ωB97M-V_levels_eV": {"highest filled": -11.178, "lowest empty": 0.428}, "ωB97M-V_dipole_D": 16.38, "ωB97M-V_SMD_solvation_energy_kJ_per_mol": -177.2, "CCSD_T1_diagnostic": 0.0129, "B3LYP-D4_zero_point_energy_kJ_per_mol": 277.2, "symmetry_number": 3, "searched": {"relaxations by the learned potential": 660, "constitutions ranked by DFT": 45, "forms that DFT began to relax": 17}, "other_forms": [{"form": "[Ge(H₂PO₄)(OH)₃]", "spin": "singlet", "shape": "tetrahedral", "donors": {"phosphoryl O of H₂PO₄": 1, "OH": 3}, "the_ligands'_movable_protons_are_on": {"phosphoryl O": 2}, "free_energy_above_it_with_no_outer_waters_kJ_per_mol": {"ωB97M-V": -2.6, "PBE0-D3(BJ)": -5.3, "r²SCAN-D4": 1.0, "LC-ωPBE-D3(BJ)": -6.2}}, {"form": "[Ge(H₂PO₄)(OH)₃(H₂O)₂]", "spin": "singlet", "shape": "octahedral", "donors": {"phosphoryl O of H₂PO₄": 1, "OH": 3, "H₂O": 2}, "the_ligands'_movable_protons_are_on": {"phosphoryl O": 2}, "free_energy_above_it_with_no_outer_waters_kJ_per_mol": {"ωB97M-V": 26.2, "PBE0-D3(BJ)": 29.1, "r²SCAN-D4": 20.0, "LC-ωPBE-D3(BJ)": 32.5}}], "forms_compared_with_outer_waters": {"about": "Each is from its own search, and as DFT left it. Their free energies are by ωB97M-V and the learned potential's vibrations, and are unsure by about 10 kJ/mol. ", "forms": [{"form": "[Ge(H₂PO₄)(OH)₃(H₂O)]", "spin": "singlet", "shape": "trigonal bipyramidal", "donors": {"phosphoryl O of H₂PO₄": 1, "OH": 3, "H₂O": 1}, "the_ligands'_movable_protons_are_on": {"phosphoryl O": 2}, "free_energy_kJ_per_mol": 0}, {"form": "[Ge(H₂PO₄)(OH)₃]", "spin": "singlet", "shape": "tetrahedral", "donors": {"phosphoryl O of H₂PO₄": 1, "OH": 3}, "the_ligands'_movable_protons_are_on": {"phosphoryl O": 2}, "free_energy_kJ_per_mol": 9}]}, "its_clusters_with_outer_waters": [{"hydrogen_bonds_given_to_the_outer_waters": 6, "hydrogen_bonds_taken_from_them": 3, "ωB97M-V_charge_on_them_e": 0.38, "B3LYP-D4_bonds_to_the_centre_Å": {"phosphoryl O of H₂PO₄": [1.928], "OH": [1.773, 1.793, 1.796], "H₂O": [2.01]}, "ωB97M-V_chemical_potential_less_that_with_no_outer_waters_kJ_per_mol": -29.9}]}, {"species": "H₃PO₄", "spin": "singlet", "the_ligands'_movable_protons_are_on": {"phosphoryl O": 3}, "most_positive_proton": {"on": "O", "ωB97M-V_charge_e": 0.447, "B3LYP-D4_bond_length_Å": 0.974}, "ωB97M-V_most_negative_donor's_charge_e": -1.07, "ωB97M-V_levels_eV": {"highest filled": -11.411, "lowest empty": 0.732}, "ωB97M-V_dipole_D": 5.22, "ωB97M-V_SMD_solvation_energy_kJ_per_mol": -77.8, "CCSD_T1_diagnostic": 0.0125, "B3LYP-D4_zero_point_energy_kJ_per_mol": 125.3, "symmetry_number": 1, "searched": {"relaxations by the learned potential": 176, "constitutions ranked by DFT": 1, "forms that DFT began to relax": 5}, "its_clusters_with_outer_waters": [{"hydrogen_bonds_given_to_the_outer_waters": 3, "hydrogen_bonds_taken_from_them": 3, "ωB97M-V_charge_on_them_e": 0.23, "ωB97M-V_chemical_potential_less_that_with_no_outer_waters_kJ_per_mol": -22.8}, {"hydrogen_bonds_given_to_the_outer_waters": 3, "hydrogen_bonds_taken_from_them": 5, "ωB97M-V_charge_on_them_e": 0.2, "ωB97M-V_chemical_potential_less_that_with_no_outer_waters_kJ_per_mol": -31.6}, {"hydrogen_bonds_given_to_the_outer_waters": 3, "hydrogen_bonds_taken_from_them": 4, "ωB97M-V_charge_on_them_e": 0.23, "ωB97M-V_chemical_potential_less_that_with_no_outer_waters_kJ_per_mol": -32.0}]}, {"species": "[Ge(H₂PO₄)₂(OH)₂(H₂O)]", "spin": "singlet", "coordination_number": 5, "shape": "trigonal bipyramidal", "opposite_each_other": ["H₂O and phosphoryl O of H₂PO₄"], "bonds_to_the_centre": [{"donor": "phosphoryl O of H₂PO₄", "B3LYP-D4_lengths_Å": [1.826, 1.875], "ωB97M-V_bond_orders": [0.6, 0.56]}, {"donor": "OH", "B3LYP-D4_lengths_Å": [1.762, 1.782], "ωB97M-V_bond_orders": [0.82, 0.77]}, {"donor": "H₂O", "B3LYP-D4_lengths_Å": [2.083], "ωB97M-V_bond_orders": [0.34]}], "ωB97M-V_charges_e": {"Ge": 1.76, "H₂PO₄, on average": -0.56, "OH, on average": -0.43, "H₂O": 0.23}, "the_ligands'_movable_protons_are_on": {"phosphoryl O": 4}, "most_positive_proton": {"on": "O", "ωB97M-V_charge_e": 0.452, "B3LYP-D4_bond_length_Å": 0.974}, "ωB97M-V_levels_eV": {"highest filled": -11.05, "lowest empty": 0.42}, "ωB97M-V_dipole_D": 13.52, "ωB97M-V_SMD_solvation_energy_kJ_per_mol": -161.5, "CCSD_T1_diagnostic": 0.0131, "B3LYP-D4_zero_point_energy_kJ_per_mol": 348.3, "symmetry_number": 1, "searched": {"relaxations by the learned potential": 308, "constitutions ranked by DFT": 31, "forms that DFT began to relax": 9}, "other_forms": [{"form": "[Ge(H₂PO₄)(H₃PO₄)(OH)₃]", "spin": "singlet", "shape": "trigonal bipyramidal", "donors": {"phosphoryl O of H₃PO₄": 1, "phosphoryl O of H₂PO₄": 1, "OH": 3}, "the_ligands'_movable_protons_are_on": {"phosphoryl O": 5}, "free_energy_above_it_with_no_outer_waters_kJ_per_mol": {"ωB97M-V": -0.5, "PBE0-D3(BJ)": 1.5, "r²SCAN-D4": 0.1, "LC-ωPBE-D3(BJ)": 1.3}}, {"form": "[Ge(H₂PO₄)₂(OH)₂]", "spin": "singlet", "shape": "tetrahedral", "donors": {"phosphoryl O of H₂PO₄": 2, "OH": 2}, "the_ligands'_movable_protons_are_on": {"phosphoryl O": 4}, "free_energy_above_it_with_no_outer_waters_kJ_per_mol": {"ωB97M-V": -6.3, "PBE0-D3(BJ)": -9.0, "r²SCAN-D4": -1.7, "LC-ωPBE-D3(BJ)": -11.7}}], "B3LYP-D4_harmonic_wavenumbers_cm⁻¹": "45 51 86 98 116 133 153 160 184 204 226 233 243 258 266 282 296 337 346 356 367 385 412 416 462 472 506 518 568 573 598 600 665 723 739 749 784 878 884 915 928 944 979 1010 1019 1023 1134 1157 1193 1201 1238 1605 2977 3367 3439 3707 3725 3746 3763 3779", "B3LYP-D4_atoms_Å": "Ge 0.000 0.000 0.000; O 0.302 -0.723 -1.649; P 0.242 0.008 -3.031; O -0.078 -1.077 -4.119; O -1.037 0.938 -2.995; O 1.499 0.707 -3.389; O 1.754 0.625 0.221; P 2.430 1.963 -0.212; O 3.131 1.719 -1.594; O 1.471 3.102 -0.176; O 3.707 2.153 0.700; O 0.069 -1.072 1.397; O -1.888 -0.853 -0.214; O -0.815 1.567 -0.232; H 3.524 2.512 1.586; H 0.911 -0.952 1.870; H -2.398 -0.507 -0.970; H -1.154 1.418 -2.139; H 2.524 1.341 -2.308; H -0.886 -1.605 -3.982; H -2.469 -0.776 0.564; H -0.149 2.297 -0.173", "forms_compared_with_outer_waters": {"about": "Each is from its own search, and as DFT left it. Their free energies are by ωB97M-V and the learned potential's vibrations, and are unsure by about 10 kJ/mol. ", "forms": [{"form": "[Ge(H₂PO₄)₂(OH)₂(H₂O)]", "spin": "singlet", "shape": "trigonal bipyramidal", "donors": {"phosphoryl O of H₂PO₄": 2, "OH": 2, "H₂O": 1}, "the_ligands'_movable_protons_are_on": {"phosphoryl O": 4}, "free_energy_kJ_per_mol": 0}, {"form": "[Ge(H₂PO₄)(H₃PO₄)(OH)₃(H₂O)]", "spin": "singlet", "shape": "octahedral", "donors": {"phosphoryl O of H₃PO₄": 1, "phosphoryl O of H₂PO₄": 1, "OH": 3, "H₂O": 1}, "the_ligands'_movable_protons_are_on": {"phosphoryl O": 5}, "free_energy_kJ_per_mol": 25}]}, "its_clusters_with_outer_waters": [{"hydrogen_bonds_given_to_the_outer_waters": 6, "hydrogen_bonds_taken_from_them": 6, "ωB97M-V_charge_on_them_e": 0.4, "B3LYP-D4_bonds_to_the_centre_Å": {"phosphoryl O of H₂PO₄": [1.823, 1.908], "OH": [1.77, 1.787], "H₂O": [1.972]}, "ωB97M-V_chemical_potential_less_that_with_no_outer_waters_kJ_per_mol": -73.7}], "the_first_cluster's_B3LYP-D4_atoms_Å": "Ge 0.000 0.000 0.000; O 0.386 -1.297 -1.222; P 0.746 -1.251 -2.740; O 0.366 -2.680 -3.219; O -0.251 -0.260 -3.441; O 2.175 -0.877 -3.005; O 1.804 0.621 -0.018; P 2.592 1.730 -0.752; O 3.526 1.022 -1.801; O 1.663 2.736 -1.385; O 3.613 2.359 0.240; O 0.121 -0.456 1.706; O -1.824 -0.747 0.046; O -0.688 1.519 -0.642; H 3.204 2.958 0.995; H 1.029 -0.286 2.082; H -2.294 -0.656 -0.845; H 0.094 0.716 -3.592; H 3.048 0.278 -2.288; H 0.607 -2.912 -4.203; H -2.428 -0.377 0.767; H 0.040 2.098 -0.969; O -1.174 1.516 3.231; H -0.720 0.799 2.731; H -1.320 2.225 2.560; O -1.547 3.339 1.190; H -1.387 2.654 0.494; H -2.450 3.658 1.044; O 0.698 4.778 0.299; H -0.143 4.391 0.629; H 1.010 4.134 -0.373; O 2.548 0.638 -5.276; H 3.477 0.833 -5.472; H 2.553 0.038 -4.494; O 0.647 2.062 -3.862; H 1.410 1.808 -4.429; H 1.044 2.371 -3.012; O 1.020 -0.920 -6.942; H 1.401 -0.968 -7.832; H 1.620 -0.323 -6.432; O 2.601 3.851 2.010; H 2.149 3.342 2.724; H 1.873 4.277 1.486; O -3.362 0.215 1.947; H -2.745 0.664 2.566; H -3.774 -0.493 2.466; O 0.910 -3.261 -5.625; H 0.986 -2.416 -6.151; H 1.780 -3.687 -5.690; O 2.497 0.107 2.880; H 2.195 0.920 3.350; H 2.997 0.437 2.117; O 1.359 2.363 3.987; H 0.407 2.135 3.846; H 1.442 2.625 4.917; O -2.843 -0.547 -2.361; H -2.013 -0.373 -2.857; H -3.384 0.249 -2.483"}], "run_times": ["a search by a learned potential (OrbMol-v2, with a cheap continuum), with single points by B3LYP-D4 in C-PCM water in PySCF (20 atoms): 169 s on 16 vCPUs (AMD EPYC).", "relaxation of the likeliest forms by B3LYP-D4 in C-PCM water, in PySCF, 3 runs (17 to 20 atoms): 272 to 840 s each on 8 vCPUs (AMD EPYC, Intel Xeon).", "a search by a learned potential (OrbMol-v2, with a cheap continuum), with single points and forces by B3LYP-D4 in C-PCM water in PySCF, 3 runs (20 to 25 atoms): 173 to 1,053 s each on 16 vCPUs (AMD EPYC, Intel Xeon).", "a search by a learned potential (OrbMol-v2, with a cheap continuum), with single points by B3LYP-D4 in C-PCM water in PySCF, 2 runs (3 to 8 atoms): 18 to 64 s each on 8 vCPUs (AMD EPYC).", "relaxation of the likeliest forms by B3LYP-D4 in C-PCM water, in PySCF, 2 runs (3 to 8 atoms): 17 to 136 s each on 4 vCPUs (AMD EPYC).", "vibrations by B3LYP-D4 in C-PCM water, in PySCF, 2 runs (3 to 8 atoms): 5 to 113 s each on 4 vCPUs (AMD EPYC).", "def2-TZVPD single points in PySCF, in four functionals in SMD water, and in ωB97M-V also in C-PCM and a vacuum, 15 runs (3 to 20 atoms): 11 to 665 s each on 4 vCPUs (AMD EPYC, Intel Xeon).", "vibrations by B3LYP-D4 in C-PCM water, in PySCF, 6 runs (14 to 22 atoms): 162 to 776 s each on 16 vCPUs (AMD EPYC, Intel Xeon).", "a search for forms with more bound waters by a learned potential (OrbMol-v2, with a cheap continuum), with single points by B3LYP-D4 in C-PCM water in PySCF, 2 runs (20 to 25 atoms): 58 to 97 s each on 8 vCPUs (AMD EPYC).", "a search of outer waters by a learned potential (OrbMol-v2, with a cheap continuum), 8 runs (44 to 61 atoms): 655 to 1,463 s each on 32 vCPUs (AMD EPYC, Intel Xeon).", "relaxation with outer waters by B3LYP-D4 in C-PCM water, in PySCF, 5 runs (44 to 53 atoms): 554 to 872 s each on 16 vCPUs (AMD EPYC, Intel Xeon).", "def2-TZVPD single points in PySCF, in three functionals in SMD water, 3 runs (53 to 61 atoms): 728 to 1,301 s each on 32 vCPUs (AMD EPYC).", "def2-TZVPD single points in PySCF, in three functionals in SMD water, 4 runs (44 to 50 atoms): 518 to 926 s each on 16 vCPUs (AMD EPYC, Intel Xeon).", "vibrations with outer waters by B3LYP-D4 in C-PCM water, in PySCF, 9 runs (44 to 58 atoms): 1,465 to 2,928 s each on 32 vCPUs (AMD EPYC, Intel Xeon).", "relaxation of the likeliest forms by B3LYP-D4 in C-PCM water, in PySCF (25 atoms): 1,397 s on 16 vCPUs (Intel Xeon).", "def2-TZVPD single points in PySCF, in four functionals in SMD water, and in ωB97M-V also in C-PCM and a vacuum, 3 runs (22 to 25 atoms): 633 to 963 s each on 8 vCPUs (Intel Xeon).", "relaxation with outer waters by B3LYP-D4 in C-PCM water, in PySCF, 3 runs (58 to 61 atoms): 811 to 1,889 s each on 32 vCPUs (AMD EPYC, Intel Xeon)."]}